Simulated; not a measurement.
{"formula": "Mg4ZnSe5", "space_group": "R3m", "property": "point defect", "of": {"defect": "Mg on Zn's site"}, "method": {"name": "r²SCAN+rVV10 supercell at one k-point, searched from several starting structures in PBEsol, corrected for its size, and set against HSE06's band edges", "program": "VASP 6.6.1, with our DFT code for the band edges and the permittivity, and pydefect 0.10.1 for the correction", "known_error": "This sort of defect wasn't checked systematically, but donors' levels deeper than 0.1 eV were 0.4 eV from measured ones on average, and anion vacancies' 0.6 eV; formation energies were 0.5 eV off for Schottky and Frenkel pairs, nearly all in halides, and a like calculation of neutral oxygen vacancies was 0.8 eV off."}, "notes": ["Charges from +2 to −2 were calculated, in a supercell of 70 atoms whose images lie 11.0 Å apart. There, at one mean-value k-point, away from Γ, VASP relaxed 17 defect structures with PBEsol, and then, with r²SCAN+rVV10, the best at each charge that the defect held. A relaxation stops, often at its first step in the second functional, once it is predicted to gain under 4 meV more in the first or 8 meV in the second, and that gain is counted. One that runs out of steps may have up to 50 meV left. The size correction (after Kumagai and Oba) uses a static permittivity of 7.0 to 7.3 by axis.", "The remaining notes are on the crystal's structure and ground state.", "The gap in r²SCAN+rVV10 is typically 20 to 30% too narrow, by our tests."], "caution": "Some of these results are doubtful; see the notes after them.", "values": {"host_band_gap_eV": 3.05, "stable_charges": [0], "transition_levels": [], "formation_energy_with_fermi_level_at_valence_band_top_eV": {"+2": 0.74, "+1": 0.24, "0": -0.09}, "formation_energy_with_fermi_level_in_mid_gap_eV": -0.09, "growth_for_these_energies": {"favours_the_defect": "most", "chemical_potentials_from_elements_at_0_K_eV": {"Mg": -1.29, "Zn": 0.0}, "in_equilibrium_with": ["the phases into which the crystal would decompose, in its place", "solid MgSe from the Materials Project", "solid ZnSe from the Materials Project"]}}, "structure": {"cell": {"a": 4.146, "c": 50.966}, "sites": [["Mg", "3a", 0, 0, 0], ["Mg", "3a", 0, 0, 0.1979], ["Mg", "3a", 0, 0, 0.4011], ["Mg", "3a", 0, 0, 0.5989], ["Zn", "3a", 0, 0, 0.7994], ["Se", "3a", 0, 0, 0.1475], ["Se", "3a", 0, 0, 0.3508], ["Se", "3a", 0, 0, 0.5486], ["Se", "3a", 0, 0, 0.7514], ["Se", "3a", 0, 0, 0.9497]], "relaxed_in": "r²SCAN+rVV10", "starting_structure": "a calculated one from the Alexandria database"}, "ground_state": {"method": "r²SCAN+rVV10", "program": "our DFT code", "energy_above_hull_meV_per_atom": 30, "magnetic_order": "none"}, "notes_on_the_results": {"notes": ["Aligned by the mean electrostatic potential, HSE06's valence-band top lies 0.35 eV below r²SCAN+rVV10's, and its conduction-band bottom 0.17 eV above r²SCAN+rVV10's, whose gap is 2.53 eV with the supercell's settings. Unless it is said below, a deep level stays put while those edges move, so its depth changes by that edge's shift.", "The defect is neutral at every Fermi level, with no level in the gap. No positive state was found to be stable in the gap (though the crossing (+1/0) lies only 0.32 eV inside the valence band).", "At a charge of 0, it has 4 Se at 2.55 to 2.61 Å, where Zn had 4 Se at 2.45 to 2.51 Å.", "These energies put the crystal 30 meV per atom above its competing phases of other formulas, which is within the functional's error, so it is taken as level with them, which narrows the chemical potentials' range or fixes them.", "With the Fermi level at the valence-band top, the formation energy is 4.04 eV at a charge of −1 and 8.66 eV at −2. By these runs those charges are never stable, and in a larger cell the defect may not keep them.", "When neutral it costs about nothing, so it mixes freely with the host.", "At a charge of +1, where it isn't stable, the last carriers may be the band's own, which only so small a cell holds near the defect. An electron that might trap itself beside it wasn't sought. Only the nearest neighbours are listed, so longer bonds may be left out. HSE06 often makes so wide a gap too narrow, by a few tenths of an eV or, in the widest, by over 2 eV, so levels may lie further from one edge or both than is given, and one just inside the true gap may be missed. The edges' error also passes into the formation energies of charged states, and of those with a shallow or localised carrier."]}, "run_times": {"this_property": ["Our DFT code, r²SCAN single point, 2 runs (10 atoms): 6 s (49 k-points) and 10 s (196 k-points) on 4 vCPUs (AMD EPYC 9R45).", "Our DFT code, r²SCAN single point with band energies, 3 runs (10 atoms): from 6 s (49 k-points, bands at 3 k-points) to 13 s (49 k-points, bands at 28 k-points) on 4 vCPUs, summing to 28 s.", "Our DFT code, HSE06 single point (10 atoms, 49 k-points): 31 s on 16 vCPUs (Intel Xeon).", "Our DFT code, r²SCAN DFPT Γ-point phonons, permittivity and Born charges with their ground state (10 atoms, 100 k-points, further k-points of its own for the field's response): 3.6 min on 4 vCPUs (Intel Xeon).", "pydefect, finite-size charge corrections, 22 runs: 2 to 3 s each on 4 vCPUs (AMD EPYC), summing to 48 s.", "Its runs, timed or not, include those on the perfect crystal, and any on an element, but not those behind its hull of competing phases."]}}